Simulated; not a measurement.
{"reaction": "Si2Cl6 + H2O → Si(SiCl3)Cl2(OH) + HCl", "what": "Exchange of Cl in hexachlorodisilane (HCDS) with H2O, in the gas", "ligands": {"SiCl3": "trichlorosilyl", "OH": "hydroxo"}, "about": "Each species is calculated as one uncharged molecule in vacuum, in its lowest form found, whatever its form in a real solid, liquid or vapour. Molecules are chosen to fill series, and some have never been made.", "series": ["Exchange of Cl in SiCl3Z with H2O, in the gas", "Exchange of Cl in Si(SiCl3)Cl3 with a co-reactant, in the gas"], "method": {"program": "The DFT code, in Gaussian basis sets, with all electrons and scalar relativity (X2C).", "structures": "Shapes, conformers and spins were searched with the learned potential OrbMol-v2. The lowest few of each spin were then relaxed in PBE0-D3(BJ), which also gave the harmonic vibrations. That used x2c-TZVPPall on C and H, and the energies' basis on other atoms.", "energies": "Single points on those structures, each with a search for lower electronic states, in x2c-TZVPPall (quadruple zeta from K on) with added diffuse functions, and with no counterpoise correction. Open shells are unrestricted, and so is a singlet where that lowers it. Each species has the spin that is lowest in ωB97M-V, which is the main method. ωB97M(2) is a double hybrid.", "CCSD(T)": "On restricted Hartree–Fock orbitals, in x2c-TZVPPall, plus MP2's change on going to x2c-QZVPPall with added diffuse functions. Hf to Hg instead have cc-pwCVTZ-PP and cc-pwCVQZ-PP, with core potentials. The valence is correlated, with any shells just under it, and the rest is frozen. It isn't extrapolated to a complete basis.", "thermal_terms": "An ideal gas at 1 bar, of rigid rotors with PBE0-D3(BJ)'s unscaled harmonic vibrations. The entropy of modes under about 100 cm⁻¹ is damped by Grimme's formula. Only one conformer counts, so entropies and free energies of floppy molecules are rough. All the methods share these terms, and the spin–orbit shift.", "charges_and_bond_orders": "Intrinsic charges and spin populations come from the DFT code's own form of intrinsic atomic orbitals, and bond orders are Wiberg–Mayer indices in similar orbitals.", "spin_orbit_coupling": "Only degenerate radicals' first-order lowering is counted, from their PBE0 orbitals, or for a free atom from the DFT code's built-in PBE atom."}, "check_against_measurements": "On 30 measured exchange enthalpies (nearly all the mean, per ligand, of replacing all of a centre's halides, methyls or hydrides with HF or water), ωB97M-V is off by a mean of 5 kJ/mol (11%), and passes the marks that were set beforehand. Its changes between like molecules are 19% off, and 58 of the 58 clear ones have the right sign. The other methods' mean errors are PBE0-D3(BJ) 15% on 32, r²SCAN-D4 10% on 32, ωB97M(2) 9.7%, CCSD(T) 7.6%. Cases that the two ωB97M functionals were probably fitted to don't count for those.", "check_of_the_search": "Of 139 random reactions that were searched again, with 2.5 times the effort and other random starts, 0 of 263 species and 2 of 32 saddles came out over 4 kJ/mol lower. The largest fall in a barrier was 41 kJ/mol (13%). The reaction enthalpies moved by a mean of 0.1 kJ/mol (0.04%). That leaves out 1 whose repeat hadn't ended.", "products_less_reactants": {"enthalpy_at_298_K_kJ_per_mol": {"ωB97M-V": -13.8, "PBE0-D3(BJ)": -7.8, "r²SCAN-D4": -13.9, "ωB97M(2)": -14.5, "CCSD(T)": -15.7}, "agreement": "The 5 values agree on its sign. They span 8 kJ/mol, or 57% of ωB97M-V's.", "its_parts_kJ_per_mol": {"ωB97M-V electronic energy": -7.0, "spin–orbit shift": 0.0, "PBE0-D3(BJ) zero-point energy": -6.4, "heating to 298 K": -0.4}, "PBE0-D3(BJ)_entropy_at_298_K_J_per_mol_K": 14, "ωB97M-V_Gibbs_energy_at_1_bar_kJ_per_mol": {"298 K": -18, "500 K": -21, "700 K": -25}, "D3(BJ)_dispersion's_part_of_PBE0's_value_kJ_per_mol": 3.8}, "barrier": {"path": "One step, in the reactant's spin, in which one molecule of the co-reactant binds to the centre, and passes a hydrogen to the leaving ligand's donor atom. No other mechanism was searched, and one may be faster. Any complex of the two reactants isn't calculated here. Where a Lewis acid meets a base such as NH3 or H2O, the barrier from their complex can be higher by 100 kJ/mol or more.", "search": "It's the lowest found in 16 tries with the learned potential OrbMol-v2, refined in PBE0-D3(BJ). It was followed downhill to both sides in PBE0-D3(BJ) too.", "check_against_measurements": "This kind of step is unchecked, as the check had no such case. A check on 9 measured activation energies (of β-hydride elimination from alkyls of B, Al and Ga, and of the decay of SiH4, Si2H6 and GeH4) missed its marks, as only 5 gave a saddle in PBE0. With ωB97M-V added for such saddles, 9 of the same cases give one, and ωB97M-V is off by a mean of 10 kJ/mol (6.3%), and most on Si2H6, whose saddle lies under its products. Its changes between like molecules are 83% off, and too few are clear for a verdict.", "from_the_separate_reactants_to_the_saddle_without_tunnelling": {"enthalpy_at_298_K_kJ_per_mol": {"ωB97M-V": 61.2, "PBE0-D3(BJ)": 58.5, "r²SCAN-D4": 54.3, "ωB97M(2)": 68.6, "CCSD(T)": 72.2}, "agreement": "The 5 values agree on its sign. They span 18 kJ/mol, or 29% of ωB97M-V's.", "its_parts_kJ_per_mol": {"ωB97M-V electronic energy": 65.0, "spin–orbit shift": 0.0, "PBE0-D3(BJ) zero-point energy": 2.5, "heating to 298 K": -6.2}, "PBE0-D3(BJ)_entropy_at_298_K_J_per_mol_K": -147, "ωB97M-V_Gibbs_energy_at_1_bar_kJ_per_mol": {"298 K": 105, "500 K": 135, "700 K": 164}, "D3(BJ)_dispersion's_part_of_PBE0's_value_kJ_per_mol": -10.7}, "saddle_in_PBE0-D3(BJ)": {"imaginary_wavenumber_cm⁻¹": 237, "breaking": [{"bond": "O–H", "length_Å": 1.071, "order": 0.53}, {"bond": "Si–Cl", "length_Å": 2.597, "order": 0.29}], "forming": [{"bond": "Cl–H", "length_Å": 1.722, "order": 0.31}, {"bond": "Si–O", "length_Å": 1.779, "order": 0.54}], "moving_hydrogen's_intrinsic_charge_e": 0.37, "centre's_intrinsic_charge_e": 0.96, "atoms_Å": "Si 0.000 0.000 0.000; Cl 0.248 -0.267 -3.490; Si -0.033 -1.435 -1.841; Cl 1.330 -2.927 -1.746; Cl -1.870 -2.307 -1.990; Cl -2.011 0.566 0.118; Cl 0.428 -0.717 1.840; Cl 2.515 0.102 -0.639; O 0.526 1.692 -0.158; H 1.518 1.501 -0.515; H -0.056 2.297 -0.634"}}, "rates": {"method": "Transition-state theory for this one path, with no tunnelling or recrossing, for a free precursor molecule in 100 Pa of the co-reactant. It's capped where the step or its reverse would outrun the collisions of hard spheres 5 Å across. Where the two bind by over about 90 kJ/mol, most of the precursor can be held as their complex, and reacts more slowly than this. It's the forward rate alone, in the high-pressure limit, so a small molecule at a reactor's pressure can be far slower, and a surface far faster. The rates aren't checked against measurements, and an error of 10 kJ/mol changes one 8-fold at 300 °C. The methods share their entropies, whose error can be tenfold too, and isn't in the spread.", "200 °C": {"log10_of_the_rate_per_s": {"ωB97M-V": -4.4, "PBE0-D3(BJ)": -4.1, "r²SCAN-D4": -3.7, "ωB97M(2)": -5.3, "CCSD(T)": -5.7}, "spread_across_methods_in_powers_of_ten": 2.0, "in_ωB97M-V": {"set_by": "the saddle", "ΔH_kJ_per_mol": 61, "log10_of_the_prefactor_of_exp(−ΔH/RT)_per_s": 2.3}}, "300 °C": {"log10_of_the_rate_per_s": {"ωB97M-V": -3.2, "PBE0-D3(BJ)": -2.9, "r²SCAN-D4": -2.6, "ωB97M(2)": -3.9, "CCSD(T)": -4.2}, "spread_across_methods_in_powers_of_ten": 1.6, "in_ωB97M-V": {"set_by": "the saddle", "ΔH_kJ_per_mol": 61, "log10_of_the_prefactor_of_exp(−ΔH/RT)_per_s": 2.4}}, "400 °C": {"log10_of_the_rate_per_s": {"ωB97M-V": -2.3, "PBE0-D3(BJ)": -2.1, "r²SCAN-D4": -1.8, "ωB97M(2)": -2.9, "CCSD(T)": -3.1}, "spread_across_methods_in_powers_of_ten": 1.4, "in_ωB97M-V": {"set_by": "the saddle", "ΔH_kJ_per_mol": 62, "log10_of_the_prefactor_of_exp(−ΔH/RT)_per_s": 2.5}}}, "species": [{"species": "Si2Cl6", "name": "hexachlorodisilane (HCDS)", "formula": "Cl6Si2", "spin": "singlet", "starts_relaxed": {"by the learned potential": 16, "by DFT, until clearly higher": 3}, "in_PBE0-D3(BJ)": {"bonds_to_the_centre": [{"ligand": "SiCl3", "count": 1, "distances_Å": {"Si–Si": 2.329}, "bond_order": 0.79, "relaxed_force_constant_N_per_m": 182, "ligand's_intrinsic_charge_e": 0.0}, {"ligand": "Cl", "count": 3, "distances_Å": {"Si–Cl": 2.032}, "bond_order": 0.9, "relaxed_force_constant_N_per_m": 293, "ligand's_intrinsic_charge_e": -0.28}], "angles_degrees": {"Cl–Si–Cl": [110], "Cl–Si–Si": [109]}, "centre's_charge_e": {"intrinsic": 0.85, "Bader": 2.22}, "dipole_moment_D": 0.01, "highest_filled_level_eV": -8.73, "orbital_gap_eV": 7.58, "zero_point_energy_kJ_per_mol": 32.0, "entropy_at_298_K_J_per_mol_K": 446, "strongest_harmonic_infrared_bands_[cm⁻¹,km/mol]": [[171, 6], [239, 42], [462, 140], [611, 524]], "atoms_Å": "Si 0.000 0.000 0.000; Cl -0.511 -1.339 -3.262; Si -0.413 -1.884 -1.306; Cl 1.088 -3.229 -1.048; Cl -2.180 -2.715 -0.741; Cl -1.508 1.338 -0.259; Cl 0.100 -0.547 1.955; Cl 1.762 0.840 -0.565"}}, {"species": "H2O", "name": "water", "formula": "H2O", "smiles": "O", "spin": "singlet"}, {"species": "Si(SiCl3)Cl2(OH)", "name": "dichloro(hydroxy)(trichlorosilyl)silane", "formula": "HCl5OSi2", "spin": "singlet", "starts_relaxed": {"by the learned potential": 24, "by DFT, until clearly higher": 3}, "in_PBE0-D3(BJ)": {"bonds_to_the_centre": [{"ligand": "SiCl3", "count": 1, "distances_Å": {"Si–Si": 2.328}, "bond_order": 0.8, "relaxed_force_constant_N_per_m": 185, "ligand's_intrinsic_charge_e": -0.01}, {"ligand": "Cl", "count": 2, "distances_Å": {"Si–Cl": 2.042}, "bond_order": 0.88, "relaxed_force_constant_N_per_m": 280, "ligand's_intrinsic_charge_e": -0.31}, {"ligand": "OH", "count": 1, "distances_Å": {"Si–O": 1.621}, "bond_order": 0.82, "relaxed_force_constant_N_per_m": 503, "ligand's_intrinsic_charge_e": -0.42}], "angles_degrees": {"Cl–Si–Cl": [108], "Cl–Si–O": [111], "Cl–Si–Si": [109], "O–Si–Si": [107]}, "centre's_charge_e": {"intrinsic": 1.06}, "dipole_moment_D": 1.8, "highest_filled_level_eV": -8.69, "orbital_gap_eV": 7.7, "zero_point_energy_kJ_per_mol": 64.4, "entropy_at_298_K_J_per_mol_K": 462, "strongest_harmonic_infrared_bands_[cm⁻¹,km/mol]": [[479, 134], [603, 408], [802, 228], [955, 65], [3916, 138]], "atoms_Å": "Si 0.000 0.000 0.000; Cl 2.029 -2.169 -1.999; Si 1.420 -1.843 -0.085; Cl 0.462 -3.498 0.609; Cl 3.045 -1.469 1.081; Cl -0.558 0.333 1.936; Cl 1.002 1.655 -0.654; O -1.280 -0.329 -0.939; H -1.986 0.312 -1.034"}}, {"species": "HCl", "name": "hydrogen chloride", "formula": "HCl", "smiles": "Cl", "spin": "singlet"}], "run_times": ["search over shapes, conformers and spins, with the learned potential OrbMol-v2, 4 runs (2 to 9 atoms): 9 to 38 s each on 4 vCPUs (AMD EPYC).", "PBE0-D3(BJ) relaxations and vibrations, in the DFT code, 2 runs (8 to 9 atoms): 213 to 244 s each on 8 vCPUs (AMD EPYC).", "single points in four functionals, with PBE0's charges and bond orders, in the DFT code, 3 runs (8 to 11 atoms): 32 to 52 s each on 8 vCPUs (AMD EPYC).", "PBE0-D3(BJ) relaxations and vibrations, in the DFT code, 2 runs (2 to 3 atoms): 4 to 7 s each on 4 vCPUs (AMD EPYC).", "single points in four functionals, with PBE0's charges and bond orders, in the DFT code, 2 runs (2 to 3 atoms): 8 to 13 s each on 4 vCPUs (AMD EPYC).", "CCSD(T) in a triple-zeta basis, and MP2 in a quadruple-zeta one, in the DFT code, 3 runs (8 to 11 atoms): 58 to 179 s each on 16 vCPUs (AMD EPYC).", "CCSD(T) in a triple-zeta basis, and MP2 in a quadruple-zeta one, in the DFT code, 2 runs (2 to 3 atoms): 3 s each on 4 vCPUs (AMD EPYC).", "search for the saddle point, with the learned potential OrbMol-v2 (11 atoms): 125 s on 4 vCPUs (AMD EPYC).", "PBE0-D3(BJ) saddle search and vibrations, in the DFT code (11 atoms): 330 s on 8 vCPUs (AMD EPYC)."]}